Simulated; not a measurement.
{"property": "capture of carriers at a defect's level", "host": "α-Al₂O₃", "formula": "Al2O3", "space_group": "R-3c", "defect": "C on a site of O next to Ga on a site of Al", "symbol": "C_O–Ga_Al", "level": "(+2/+1)", "series": ["Capture at the levels of C_O–Ga_Al in α-Al₂O₃", "Capture at the (+2/+1) level of C_O in α-Al₂O₃, alone and with a neighbouring defect", "Capture at the (+2/+1) level of Ga_Al in α-Al₂O₃, alone and with a neighbouring defect"], "method": "Every value is calculated by DFT, and not measured, in our plane-wave PAW DFT code. Each is under its method's name: the screened hybrid HSE06; DD-r²SCAN, which is r²SCAN with a share of 1/ε∞ = 0.322 of unscreened exact exchange; the middle-range hybrid HISS; or plain r²SCAN, whose gap is too narrow. The cell has 190 sites, on r²SCAN's lattice, with one mean-value k-point and smooth cutoffs centred on 510 eV (HSE06 and HISS) and 540 eV (DD-r²SCAN and r²SCAN). Each charge's start came from a search of many sites, shapes and spins in r²SCAN and HSE06, on an earlier build. HSE06 relaxed those starts. To find two states that a downhill path joins, one charge's structure is then given the other charge and relaxed. Each method relaxed both states at those spins, and followed each along the line through the minima, with closed shells kept unpolarised. Lower electronic states were searched for at both minima's structures, and not at the other points. The points take a looser SCF tolerance than the default, which moved a test's energy by under 0.2 meV. Where the carrier leaves its orbital on the defect, the difference of the two curves is extended as a straight line. Levels have Kumagai and Oba's correction (Phys. Rev. B 89, 195205), and count from that method's own band edges. The ions beyond the cell are added, as a second vibration that a point charge displaces, to the relaxation energies, Huang–Rhys factors, light, barriers and cross-sections. Cross-sections follow Alkauskas, Yan and Van de Walle (Phys. Rev. B 90, 075202), on each method's anharmonic curves. All take HSE06's electron–phonon coupling with the bands within 26 meV of the edge, uncorrected for the cell's charge, and a point charge's Sommerfeld factor at HSE06's harmonic mean mass. That analysis is by our own code. There is no spin–orbit coupling, dispersion term, vibrational entropy or narrowing of the gap by vibrations.", "lab_check": {"result": "This kind missed most of the marks that were set before it was compared with measurements. Only its levels passed. The figures are HSE06's, mostly for Si, Ge and GaN, and no gate oxide or silicon nitride was checked.", "levels": "Passed in HSE06 and DD-r²SCAN, and missed in the other two. 55 of 57 were found, and missed by 0.13 eV on average (10% of the gap), and by up to 0.67. DD-r²SCAN's missed by 0.13, HISS's by 0.18 and r²SCAN's by 0.28. Differences within a host missed by 0.14 eV, which is 90% of their mean size, though those over 0.2 eV had the right sign in 93% of pairs. The only three in oxides (Ga₂O₃ and ZnO) were all about 0.4 eV too shallow (34 to 71% of their depth). HSE06's gaps of GaN and AlN are 8% too narrow, and the other hybrids' 5 to 16% too wide. Oxides' gaps may be further off.", "relaxation_energies": "Missed. 20 were too large by 0.17 eV on average (53% of the measured mean), as an offset and not a factor, and the other hybrids' were larger still. In GaN about 0.07 eV of that comes from how the measured ones are defined. Changes within a host were good to 28%, and those over 0.1 eV had the right sign in 96% of pairs. Ten phonon energies were 37% too low, largely as they leave out the ions beyond the cell.", "light": "Missed. All 16 energies were too low, by 0.45 eV on average (17%; DD-r²SCAN's missed by 12% and HISS's by 11%) and by up to 1.3 in ZnO, though changes over 0.2 eV within a host all had the right sign. Ten widths in GaN were within 11% on average, but their order was unreliable.", "cross_sections": "Missed badly. 30 of 44 got a value. The 16 that release under three times their relaxation energy were off by a median factor of 10, and by up to 10⁵. The other 14 were off by a median factor of about 6,000, and by up to 10¹⁰ or more, nearly all too low, as were all 7 at attractive centres.", "barriers": "Missed. The cross-sections' own had a value for only 11, which missed by 0.02 eV on average, or as much as their size. Of the 16 classical barriers on the curves, 8 were under 0.1 eV, and the rest were 0.12 to 2.3 eV. So a high barrier or a small cross-section here doesn't show that the real capture is slow."}, "known_error": "A random sample, of 69 levels of 25 defects, was repeated in HSE06 in a cell about twice as large, at one k-point. In gaps over 2 eV the levels moved by 0.3% of the gap on average, the relaxation energies by 1.5% of their mean and the barriers by 5% of theirs. In narrower gaps those were 1.3%, 7% and 27%, the last mostly in a few cases. Cross-sections typically moved under twofold, but at worst by over 10⁵ (in Ge). By the later, fuller set of those repeats, about one in nine distances between the minima, and one in seven Huang–Rhys factors, moved by 10% or more. Searching 26 crossings in all coordinates changed their barriers by about 20% of their mean, and lowered 5 by over 0.1 eV. In a small cell, VASP's HSE06 repeated 172 sums of the two relaxation energies to 0.3% of their mean in the wider gaps, and to 0.5% in the narrower. In one more it ended in another electronic state, and was 55% higher. A barrier that rests on an extended curve is rough. Searching 61 defects again, with three times the random moves, found a lower state at 7 of their 183 stable charges (4%).", "definitions": "Q is the mass-weighted distance along the straight line from the higher charge's minimum (x = 0) to the lower's (x = 1). A charge's relaxation energy is its energy at the other's structure above its own minimum. Its phonon energy is from the cell's curvature along Q about that minimum, and its Huang–Rhys factor counts the phonons in its relaxation. A barrier on the curves is the least classical energy at which the two states meet, with the carrier at its band's edge. Tunnelling or a crossing off the line can make a real activation energy far lower, and a repulsive centre's field adds to it. Marcus's is (released − λ)²/4λ, for the mean relaxation energy λ, where the two are within twofold. A capture is inverted if it releases more than the final charge's relaxation energy. Light's energies are vertical ones, between the level and that band's edge. They're given where they lie in the gap and both charges keep the carrier on the defect, and don't show that it glows. A width is at half height, for a Gaussian. It takes one vibration along the line for all those in the cell, and so is narrower than they would give wherever soft and stiff ones both take part. A cross-section is for direct capture by many phonons alone, into one final structure, and is the coefficient over √(3kT/m), with the density-of-states mass. It leaves out capture through excited or hydrogen-like states, other vibrations, Auger capture and light, so a real one can be far larger. The carrier is taken to be in its band, though many oxides trap holes by themselves. A host's atom between the sites, with an empty site beside it, has sometimes just swung aside by about 1 Å, with its bonds whole. A small v is a vacancy.", "notes_with_values_in_HSE06_unless_they_name_another_method": ["Some of these results are doubtful; see the notes after them."], "band_gap_eV": {"HSE06": 8.11, "DD-r²SCAN": 10.15, "HISS": 9.45, "r²SCAN": 7.15}, "level_above_valence_band_eV": {"HSE06": 2.97, "DD-r²SCAN": 3.83, "HISS": 3.53, "r²SCAN": 1.95}, "distance_between_the_minima_u½Å": {"HSE06": 3.5, "DD-r²SCAN": 3.5, "HISS": 3.53, "r²SCAN": 3.4}, "longest_move_of_an_atom_Å": {"HSE06": 0.56, "DD-r²SCAN": 0.55, "HISS": 0.56, "r²SCAN": 0.55}, "part_of_each_relaxation_energy_from_ions_beyond_the_cell_eV": 0.39, "states": [{"charge": 2, "net_spin_μB": 0, "structure_in_HSE06": "One C lies between the sites, with 2 O at 1.49 to 1.53 Å, 1 Ga at 1.98 Å and 2 Al at 2.05 to 2.13 Å. One Ga lies on a 6-fold site of Al, with 5 O at 1.92 to 2.12 Å and 1 C at 1.98 Å. A 4-fold site of O is empty, 1.08 Å from the C and 1.91 Å from the Ga. Those two atoms are 1.98 Å apart. Of the host's other atoms, these have drawn apart: O–Al from 1.97 to 2.66 Å.", "relaxation_energy_eV": {"HSE06": 2.42, "DD-r²SCAN": 2.53, "HISS": 2.59, "r²SCAN": 2.11}, "phonon_energy_meV": {"HSE06": 74, "DD-r²SCAN": 74, "HISS": 78, "r²SCAN": 67}, "Huang_Rhys_factor": {"HSE06": 31.0, "DD-r²SCAN": 32.0, "HISS": 32.0, "r²SCAN": 29.0}}, {"charge": 1, "net_spin_μB": 1, "structure_in_HSE06": "One C lies 0.59 Å from a 4-fold site of O, with 1 O at 1.52 Å, 1 Ga at 1.92 Å and 2 Al at 1.98 to 2.06 Å. One Ga lies on a 6-fold site of Al, with 1 C at 1.92 Å and 5 O at 1.92 to 2.12 Å. Those two atoms are 1.92 Å apart. Of the host's other atoms, these have drawn apart: O–Al from 1.97 to 2.79 Å.", "relaxation_energy_eV": {"HSE06": 4.32, "DD-r²SCAN": 4.71, "HISS": 4.75, "r²SCAN": 4.24}, "phonon_energy_meV": {"HSE06": 52, "DD-r²SCAN": 54, "HISS": 54, "r²SCAN": 52}, "Huang_Rhys_factor": {"HSE06": 79.0, "DD-r²SCAN": 83.0, "HISS": 84.0, "r²SCAN": 78.0}}], "electron_capture": {"reaction": "C_O–Ga_Al(+2) + e⁻ → C_O–Ga_Al(+1)", "centre": "attractive", "energy_released_eV": {"HSE06": 5.15, "DD-r²SCAN": 6.32, "HISS": 5.91, "r²SCAN": 5.2}, "barrier_rests_on_an_extended_curve_in": "HSE06, DD-r²SCAN, HISS and r²SCAN", "barrier_on_the_curves_eV": {"HSE06": 0.04, "DD-r²SCAN": "0.2 to 0.5, by where the extension begins", "HISS": "0.1 to 0.3, by where the extension begins", "r²SCAN": "0.1 to 0.2, by where the extension begins"}, "Marcus's_barrier_eV": {"HSE06": 0.23, "DD-r²SCAN": 0.51, "HISS": 0.34}, "emitted_light_eV": {"HSE06": 0.83, "DD-r²SCAN": 1.62, "HISS": 1.17, "r²SCAN": 0.96}, "absorbed_light_that_frees_the_carrier_eV": {"HSE06": 7.57, "DD-r²SCAN": 8.85, "HISS": 8.5}, "doubts_on_the_cross_section": "With the coupling at C_O–Ga_Al(+2) instead, HSE06 gives 4.8e-14 cm², though that coupling may be another orbital's. An attractive centre often captures much faster through its hydrogen-like states.", "direct_multiphonon_cross_section_at_300_K_cm²": {"HSE06": 3.4e-15}, "in_HSE06": {"coupling_eV_per_u½Å": 0.0074, "coupling_taken_at": "C_O–Ga_Al(+1)", "Sommerfeld_factor_at_300_K": 20.0, "coefficient_at_300_K_cm³_per_s": 6.4e-08, "cross_section_cm²": {"150 K": 6.4e-15, "450 K": 2.4e-15}, "its_activation_energy_near_300_K_eV": -0.02}}, "hole_capture": {"reaction": "C_O–Ga_Al(+1) + h⁺ → C_O–Ga_Al(+2)", "centre": "repulsive", "energy_released_eV": {"HSE06": 2.97, "DD-r²SCAN": 3.83, "HISS": 3.53, "r²SCAN": 1.95}, "barrier_on_the_curves_eV": {"HSE06": 0.09, "r²SCAN": 0.01}, "Marcus's_barrier_eV": {"HSE06": 0.01, "DD-r²SCAN": 0.0, "HISS": 0.0}, "emitted_light_eV": {"HSE06": 0.55, "DD-r²SCAN": 1.3, "HISS": 0.94}, "its_width_at_0_K_eV": {"DD-r²SCAN": 0.64, "HISS": 0.64}, "absorbed_light_that_frees_the_carrier_eV": {"HSE06": 7.29, "DD-r²SCAN": 8.53, "HISS": 8.28, "r²SCAN": 6.19}, "doubts_on_the_cross_section": "In HSE06 and HISS the curves cross close to the minimum at which the coupling was taken, where a coupling that is linear in the move vanishes, so the cross-section may be off tenfold or more, mostly by being too small. With the coupling at C_O–Ga_Al(+2) instead, HSE06 gives 1.3e-18 cm², though that coupling may be another orbital's.", "direct_multiphonon_cross_section_at_300_K_cm²": {"HSE06": 1.7e-20, "DD-r²SCAN": 7.3e-23, "HISS": 1.7e-21}, "its_range_among_the_hybrids_in_decades": 2.4, "in_HSE06": {"coupling_eV_per_u½Å": 0.017, "coupling_taken_at": "C_O–Ga_Al(+1)", "Sommerfeld_factor_at_300_K": 0.0013, "coefficient_at_300_K_cm³_per_s": 1.4e-13, "cross_section_cm²": {"150 K": 1.7e-21, "450 K": 6.1e-20}, "its_activation_energy_near_300_K_eV": 0.08}}, "agreement_between_methods": {"the_level_lies": {"in the gap's lower half": "HSE06, DD-r²SCAN, HISS and r²SCAN"}, "the_electron's_capture_is": {"inverted": "HSE06, DD-r²SCAN, HISS and r²SCAN"}, "the_hole's_capture_is": {"inverted": "HSE06, DD-r²SCAN and HISS", "not inverted": "r²SCAN"}, "range_of_λ_among_the_hybrids_as_percent_of_its_mean": 8}, "atoms_in_HSE06": {"orbital_that_takes_the_carrier": "By Löwdin's projections at x = 0.4 and one k-point, which can make like atoms differ, it has 54% on C1 (mostly p) and 20% on O2 (mostly p), and 0% on the half of the atoms that is furthest from the defect.", "bonds_and_near_distances_that_change_most_Å_from_+2_to_+1": ["O2–C1 1.526 → 2.476", "O2–Al6 2.422 → 1.997", "Al2–C1 2.135 → 1.984", "O2–Al5 1.978 → 1.860", "Al2–O8 2.060 → 2.177", "Al4–O9 1.866 → 1.970"], "columns": "atom | place at x = 0, in Å from the defect's middle | move to x = 1, in Å | moments at x = 0 and 1, in μB | Bader charges likewise", "nearest_atoms": ["C1 | -0.18 0.06 0.83 | -0.26 -0.27 -0.42 | 0.00 0.55 | -0.29 -0.89", "Ga1 | 0.97 0.05 -0.78 | 0.00 -0.02 -0.08 | 0.00 0.03 | 1.89 1.90", "O1 | 0.05 -1.10 1.75 | -0.04 0.05 -0.15 | 0.00 0.05 | -1.44 -1.42", "O2 | 0.05 1.18 1.83 | -0.12 0.30 0.34 | 0.00 0.07 | -1.44 -1.70", "O3 | 1.75 1.67 -0.11 | -0.07 -0.05 0.06 | 0.00 0.01 | -1.64 -1.63", "O4 | 1.90 -1.48 -0.07 | 0.01 0.00 -0.01 | 0.00 0.00 | -1.63 -1.64", "O5 | 2.35 -0.01 -2.24 | 0.01 -0.01 -0.02 | 0.00 0.00 | -1.64 -1.64", "Al1 | -1.66 1.48 0.84 | 0.11 -0.03 0.05 | 0.00 0.05 | 2.56 2.56", "Al2 | -1.74 -1.32 1.31 | -0.07 -0.01 0.01 | 0.00 0.04 | 2.57 2.57", "O6 | 0.14 1.29 -2.21 | 0.01 0.01 -0.03 | 0.00 0.00 | -1.65 -1.65", "O7 | 0.10 -1.26 -2.21 | 0.01 -0.04 -0.07 | 0.00 0.01 | -1.66 -1.67", "Al3 | -1.56 -1.47 -1.50 | 0.06 0.01 0.07 | 0.00 0.04 | 2.58 2.58", "O8 | -0.82 -2.53 -0.08 | 0.00 -0.12 -0.02 | 0.00 0.06 | -1.71 -1.70", "Al4 | 0.96 0.02 3.05 | -0.09 0.09 -0.09 | 0.00 0.01 | 2.59 2.59", "Al5 | 0.95 2.82 1.17 | -0.06 -0.02 0.10 | 0.00 0.01 | 2.59 2.59", "Al6 | -1.65 1.36 3.55 | 0.09 0.05 -0.05 | 0.00 0.00 | 2.58 2.59", "O9 | 1.56 -1.28 4.25 | -0.01 0.02 -0.04 | 0.00 0.00 | -1.73 -1.72"]}, "curves_in_HSE06": {"columns": "x | Q in u½Å | the cell's energy in eV above its own minimum, of C_O–Ga_Al(+2) | of C_O–Ga_Al(+1). Brackets mark a point that the curve leaves out, as one charge's electrons are changing their state there or before it, and a dash one that wasn't obtained.", "points": ["-0.41 | -1.42 | 2.677 | –", "-0.33 | -1.15 | 1.458 | –", "-0.24 | -0.83 | 0.622 | –", "-0.19 | -0.65 | 0.345 | (4.931)", "0.00 | 0.00 | 0.000 | (3.926)", "0.20 | 0.70 | 0.195 | 2.643", "0.40 | 1.40 | 0.576 | 1.464", "0.60 | 2.10 | 1.011 | 0.638", "0.80 | 2.80 | 1.485 | 0.158", "1.00 | 3.50 | 2.024 | 0.000", "1.19 | 4.16 | 2.632 | 0.142", "1.39 | 4.86 | 3.437 | 0.608", "1.58 | 5.54 | 4.449 | 1.416", "1.78 | 6.22 | (5.780) | 2.628"]}, "host_crystal": {"primitive_cell_Å": ["-4.7596 0.0000 0.0000", "2.3798 -4.1219 0.0000", "-2.3798 1.3740 4.3321"], "supercell_matrix": [[-2, -3, -1], [0, 2, -1], [3, 0, -1]], "nearest_image_Å": 12.7, "means_over_directions_in_r²SCAN": {"optical_permittivity": 3.1, "static_permittivity": 10.1, "mean_longitudinal_optical_phonon_meV": 108}, "masses_of_one_band_and_valley_in_HSE06": {"electron": {"density_of_states": 0.38, "harmonic_mean": 0.38}, "hole": {"density_of_states": 2.1, "harmonic_mean": 0.9}}}, "notes_on_the_results": {"notes_with_values_in_HSE06_unless_they_name_another_method": ["In C_O–Ga_Al(+2), C has left its site.", "At the other charge's structure C_O–Ga_Al(+2) has a lower electronic state than the one whose values are given: by 0.11 eV in HSE06 (net spin 0 μB), 0.24 eV in DD-r²SCAN (net spin 0 μB), 0.15 eV in HISS (net spin 0 μB) and 0.16 eV in r²SCAN (net spin 0 μB).", "This C_O–Ga_Al(+1) lies 0.03 eV above the lowest that was found at that charge. The level between the two charges' lowest states is at 2.94 eV from the valence band's edge.", "C_O–Ga_Al(+1) is never the lowest charge (a negative U), by at least 0.04 eV: +2 and 0 are equal at 2.90 eV from the valence band's edge.", "In HSE06, DD-r²SCAN, HISS and r²SCAN the carrier changes its orbital on the defect between the minima. The curves keep to one orbital, so barriers beyond that change are less sure.", "In DD-r²SCAN and HISS the range of the electron's barrier includes an extension from a point at which two orbitals seem to mix, which tends to be too high."]}, "run_times": ["HSE06 relaxation and search for lower electronic states in our DFT code, 3 runs (190 atoms): 19 to 27 s each on one H100.", "HSE06 in our DFT code: both charges' relaxations, the points of both curves, and the searches for lower electronic states (190 atoms): 213 s on one H100.", "HSE06 relaxation of the perfect supercell, and band edges in the primitive cell, in our DFT code (190 atoms): 22 s on one H200.", "HSE06 electron–phonon couplings with the band edges in our DFT code (190 atoms): 136 s on one H100.", "DD-r²SCAN in our DFT code: both charges' relaxations, the points of both curves, and the searches for lower electronic states (190 atoms): 259 s on one H100.", "DD-r²SCAN relaxation of the perfect supercell, and band edges in the primitive cell, in our DFT code (190 atoms): 14 s on one H200.", "HISS in our DFT code: both charges' relaxations, the points of both curves, and the searches for lower electronic states (190 atoms): 227 s on one H100.", "HISS relaxation of the perfect supercell, and band edges in the primitive cell, in our DFT code (190 atoms): 28 s on one H200.", "r²SCAN in our DFT code: both charges' relaxations, the points of both curves, and the searches for lower electronic states (190 atoms): 869 s on 32 vCPUs (AMD EPYC 9755).", "r²SCAN relaxation of the perfect supercell, and band edges in the primitive cell, in our DFT code (190 atoms): 12 s on 32 vCPUs (AMD EPYC)."]}